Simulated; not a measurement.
{"film": "amorphous In–Ga–Zn oxide (In:Ga:Zn = 1:4:1)", "defect": "one added O", "series": "Added O atoms in amorphous In–Ga–Zn oxide (In:Ga:Zn = 1:4:1), from site to site", "method": "Plane-wave PAW DFT in our DFT code, at the one k-point (¼, ¼, ¼) and at the film's own fixed lattice. r²SCAN found the structures, with the middle of a smooth cutoff at 330 eV in the searches and then at 540 eV. HSE06, DD-PBE0 and HISS are single points at those structures, at 510 eV. DD-PBE0 has 1/ε∞ = 0.294 of exact exchange, by the film's calculated ε∞, and HISS is a double range-separated hybrid. An even number of electrons was relaxed without spin, and then tested for a lower magnetic state in r²SCAN, but in the hybrids only at a peroxide's saddles with a narrow gap. \"HSE06, relaxed\" is no single point, but has each structure converged again in HSE06. At each charge DFT relaxed starting structures about the site. Where a first round of those gave a form of the wanted sort, with an even number of electrons, a learned potential proposed more. The lowest form of that sort was taken, which needn't be the lowest in the cell. Where hops were searched, it then settled, step by step, into any lower minimum that it reaches with its charge kept, either over less than 0.2 eV or, if that minimum is no hop away, by a way no higher than its lowest hop. The film wasn't annealed about it. At −2 the added O is an oxide ion like the rest, and is taken to be the one that is left over when all O are matched to the perfect film's sites by the least movement. At 0 two O are bonded, as a peroxide. The first starts lay within about 3.5 Å of the chosen O, and were followed wherever they relaxed to. The charge −1, which has one hole within 4.2 Å of the added O, was searched from their forms. A single hole counts as trapped if two atoms have at least 0.45 of its spin in r²SCAN, by Hirshfeld's moments. r²SCAN tends to spread a hole, and to distort the film too little about it. It may find none where a hybrid would, and the hybrids' single points may bind one too weakly. That, or a missed form, would make the correlation energy U too low. So a hole was also relaxed in HSE06 directly, with the metals pushed back from one O near the defect, and the spin set there. It began from r²SCAN's lowest minimum, or from the form with no hole, and r²SCAN's starts may include its result. In \"HSE06, relaxed\", levels and comparisons between sites take the lower of the two forms, unless that hole went over 4.2 Å away. Where it's over 0.1 eV the lower, those comparisons leave out the other methods' values that involve this charge, as a film's means always do. They leave out those values in every method where HSE06's hole didn't stay at the defect, and r²SCAN's lies over 0.2 eV above one that spread or went elsewhere. A formation energy has the Fermi level at the same method's conduction edge, counts O from ½O₂ at rest, and has Kumagai and Oba's correction for a charge's images. A level (q/q′) is the Fermi level at which those charges' lowest forms tie. Unless they say otherwise, levels are counted from the same method's conduction edge in the perfect cell, with its atoms at rest, so a positive one is in the band. The valence edge is that cell's highest filled level, and a level under it means that the holes would rather be in the band. Two charges' forms may lie at different places, and what is calculated from both then includes the energy of that move. The edges are from a 2×2×2 mesh through Γ. Electrons that spread over more than a quarter of the atoms are the band's, and give no value. Atoms' charges and spins, lengths and harmonic wavenumbers are r²SCAN's, the last with all but the defect's own atoms held. A free energy adds the ideal gases, those atoms' modes and an O₂'s spin states, less the chosen O's three modes for each O of the film that those atoms include or replace, and no other change in the film's vibrations or edges. To see whether the glass itself had relaxed, each of r²SCAN's forms was undone and relaxed, which can miss a gain. A form one hop away wasn't, and may include one. It's the end of a hop that was recorded, and others may end lower. In, Ga and Zn count as bonded to O, F or N within 2.65, 2.35 and 2.5 Å, and to Cl within 0.35 more. Two anions are bonded within 2.1 Å, or 2.3 with Cl. A metal's count of O leaves out an added O₂. Its bond to O is broken or made if it passes that length by 0.15 Å on both sides. Coordinates are in Å from the middle of the defect's anions, or from the O that has most of a lone hole, as are a form's distances to the chosen site and to other forms. The film's change leaves out any atom that is added or taken out, with its bonds.", "film's_making": "The film is modelled by 8 cubic, periodic and stoichiometric cells of 174 atoms, with no surface and no hydrogen of their own. A learned potential cooled each from a melt, at 10 K/ps from 1,900 to 700 K, at no pressure. r²SCAN relaxed the cells to zero pressure, though a cube keeps a shear stress of about 1 GPa, and aged them: it put a vacancy (neutral, and +2) or a proton at each O, or a hydride beside each metal atom, relaxed, undid that and relaxed again, and kept any form that was over 0.04 eV lower with no O–O or metal–metal bond. A wider search can still find lower ones. A sputtered or ALD film isn't made so, and its structure may differ.", "known_errors": "At 30 sites of ten such defects in three compositions, r²SCAN's search was repeated with up to twice the starts and other random shakes. Of their 55 forms, 51 kept their energy within 0.05 eV. The other four differed by 0.3 to 0.5 eV (20 to 35% of r²SCAN's mean gap), two each way, so a search can miss a lower form. In cells four times as large, relaxed again in r²SCAN at the lower cutoff and with no new search, 55 formation energies moved by 0.13 eV, and 39 levels by 0.12 (root mean squares; both about 9% of that gap). Those of charged added O, of two holes and of two trapped electrons moved by up to 0.5. At the same structures, 16 r²SCAN levels differed in VASP by 0.04 eV, and 47 formation energies by 0.08 (root mean squares; 3 and 6% of that gap). From each method's conduction edge, 27 two-electron levels of added O, and of N, F or Cl in an O's place, lay on average 0.60 eV higher in r²SCAN than in the RPA with G₀W₀'s edge, and 0.42 higher in HSE06 (20 and 14% of G₀W₀'s gap). DD-PBE0's and HISS's differed from the RPA's by 2 and 4% of it (root mean squares).", "lab_check": "No energy or level of this defect in an amorphous film was compared with a measurement, so those and their trends with composition are unchecked. We found no sound measured energy of a peroxide of In, Ga or Zn. In crystals, the enthalpies of making Li₂O₂, SrO₂ and BaO₂ from their metals' oxides and O₂ were compared with measured ones, at 298 K and with r²SCAN's harmonic modes. HSE06's were too high by 0.29 eV for each added O (a root mean square; 49% of their size), which misses our bar of 0.2 eV, DD-PBE0's by 49%, HISS's by 41% and r²SCAN's by 27%. HSE06's changes between metals were off by 17% of the measured changes, within our bar of 50%. HSE06's gap of amorphous InGaZnO₄ is 21% under measured ones, and DD-PBE0's and HISS's are 8 to 9% over.", "cell": {"atoms": "In12 Ga48 Zn12 O102", "side_Å": 12.91, "film's_density_g/cm³": 5.53}, "site": "cell 1, site 95, an O that was chosen at random, apart from its cell's others", "cell's_gap_eV": {"r²SCAN": 2.08, "HSE06": 3.2, "DD-PBE0": 4.34, "HISS": 4.18, "HSE06, relaxed": 3.25}, "calculated_static_permittivity_in_the_correction": 11.9, "charges": [{"charge": "0", "starting_structures": "51", "it_is": "a peroxide ion", "bonds": ["O–O at 1.471 Å"], "its_anions": [{"atom": "O", "its_metals_(and_how_many_O_each_has)": "Ga at 1.92 Å (4 O), Ga at 1.95 Å (6 O)", "Bader_charge_e": -0.75}, {"atom": "O", "its_metals_(and_how_many_O_each_has)": "Zn at 2.07 Å (4 O), In at 2.25 Å (5 O)", "Bader_charge_e": -0.67}], "from_the_chosen_site_Å": 3.26, "film's_change": {"furthest_move": "O by 1.25 Å", "move_over_0.5_Å": "1 O", "bonds_made": "1 Ga–O"}, "atoms_within_3.5_Å_xyz": "O -0.04 0.38 0.63; O 0.04 -0.38 -0.63; Zn -1.91 -1.06 -0.47; Ga -0.84 -0.41 2.18; Ga 0.86 2.11 0.66; In 2.10 -0.23 -1.50; O -1.55 -1.89 1.31; O 2.30 1.54 -0.49; O -0.31 2.75 -0.82; O -2.82 0.67 -0.27; O 2.62 -1.16 1.08; Ga -1.99 2.07 -1.18; O -0.24 2.32 2.23; O 0.67 -0.77 3.19; O 2.18 1.65 2.14; O 1.02 -0.95 -3.20", "its_own_atoms'_wavenumbers_cm⁻¹": [900, 627, 432, 321, 206, 194], "highest_filled_Kohn–Sham_level,_where_it's_over_the_valence_edge_and_lies_at_the_defect,_from_the_conduction_edge_eV": {"r²SCAN": -1.92, "HSE06, relaxed": -3.08}, "formation_energy_eV": {"r²SCAN": 0.49, "HSE06": 0.66, "DD-PBE0": 0.63, "HISS": 0.53, "HSE06, relaxed": 0.66}, "to_add_for_a_free_energy_eV": {"against": "0.2 bar of O₂"}}, {"charge": "−1", "starting_structures": "8", "its_anions": [{"atom": "O", "its_metals_(and_how_many_O_each_has)": "Ga at 1.83 Å (5 O), Ga at 1.90 Å (5 O), Zn at 2.18 Å (5 O)", "Bader_charge_e": -1.33}], "atoms_with_at_least_0.1_of_the_hole's_spin": [{"atom": "O", "its_metals_(and_how_many_O_each_has)": "Ga at 1.93 Å (5 O), In at 2.18 Å (6 O)", "Bader_charge_e": -0.9, "spin": 0.66, "is_the_defect's_own_atom": false}, {"atom": "O", "its_metals_(and_how_many_O_each_has)": "Zn at 1.91 Å (4 O), Zn at 1.92 Å (5 O), Ga at 1.93 Å (5 O)", "Bader_charge_e": -1.18, "spin": 0.22, "from_the_first_Å": 2.44, "is_the_defect's_own_atom": false}], "from_the_chosen_site_Å": 7.75, "film's_change": {"furthest_move": "Zn by 1.59 Å", "move_over_0.5_Å": "1 Zn and 1 O", "bonds_broken": "1 Ga–O and 2 Zn–O", "bonds_made": "1 Ga–O and 2 Zn–O"}, "atoms_within_3.5_Å_xyz": "O 0.00 0.00 0.00; Ga 0.67 1.44 -0.93; Ga 0.67 -1.77 -0.17; Zn -1.73 -0.61 1.19; O -0.85 -2.29 0.90; O 2.39 -1.00 -0.44; O -1.58 1.28 1.91; O 1.24 2.41 0.65; In 0.46 1.52 2.37; O -2.87 0.06 -0.29; O -0.79 2.68 -1.14; O 0.35 1.02 -2.89; In -2.32 2.13 0.07; O 0.21 -2.54 -1.86; Ga 3.07 -0.34 1.11; O 2.05 0.16 2.58; O 2.38 1.70 -1.74", "formation_energy_eV": {"r²SCAN": -0.68, "HSE06": -0.52, "DD-PBE0": -1.05, "HISS": -1.17, "HSE06, relaxed": -0.59}, "of_which_the_images'_correction_in_r²SCAN_eV": 0.12, "the_hole_as_it_relaxed_in_HSE06_directly,_with_that_method's_lengths_and_spins": {"its_anions": [{"atom": "O", "its_metals_(and_how_many_O_each_has)": "Ga at 1.82 Å (5 O), Ga at 1.89 Å (5 O), Zn at 2.22 Å (5 O)"}], "atoms_with_at_least_0.1_of_the_hole's_spin": [{"atom": "O", "its_metals_(and_how_many_O_each_has)": "Ga at 1.97 Å (5 O), In at 2.19 Å (6 O)", "spin": 0.82, "is_the_defect's_own_atom": false}, {"atom": "O", "its_metals_(and_how_many_O_each_has)": "Zn at 1.90 Å (4 O), Ga at 1.90 Å (5 O), Zn at 1.91 Å (5 O)", "spin": 0.12, "from_the_first_Å": 2.44, "is_the_defect's_own_atom": false}], "from_the_chosen_site_Å": 7.77, "from_the_other_charges'_forms_Å": {"0": 4.7, "−2": 0.3}, "film's_change": {"furthest_move": "Zn by 1.60 Å", "move_over_0.5_Å": "1 Zn and 1 O", "bonds_broken": "2 Ga–O and 2 Zn–O", "bonds_made": "1 Ga–O and 2 Zn–O"}, "formation_energy_eV": {"HSE06, relaxed": -0.59}}}, {"charge": "−2", "starting_structures": "57", "it_is": "an oxide ion", "its_anions": [{"atom": "O", "its_metals_(and_how_many_O_each_has)": "Ga at 1.85 Å (5 O), Ga at 2.00 Å (5 O), Zn at 2.15 Å (5 O), In at 2.59 Å (5 O)", "Bader_charge_e": -1.33}], "from_the_chosen_site_Å": 7.61, "film's_change": {"furthest_move": "Zn by 1.58 Å", "move_over_0.5_Å": "1 Zn and 1 O", "bonds_broken": "1 Ga–O and 2 Zn–O", "bonds_made": "1 Ga–O and 2 Zn–O"}, "atoms_within_3.5_Å_xyz": "O 0.00 0.00 0.00; Ga 0.59 1.38 -1.09; Ga 0.64 -1.88 -0.24; Zn -1.84 -0.64 0.92; O 2.28 -0.96 -0.65; In 0.34 1.48 2.10; O -1.13 -2.33 0.36; O 1.17 2.42 0.44; O -1.72 1.27 1.72; O -2.98 0.11 -0.51; O -0.87 2.63 -1.34; Ga 2.97 -0.29 0.89; O 1.99 0.20 2.39; O 0.27 0.95 -3.06; In -2.43 2.15 -0.12; O 0.19 -2.56 -2.03; O 2.29 1.70 -1.94", "its_own_atoms'_wavenumbers_cm⁻¹": [598, 444, 254], "highest_filled_Kohn–Sham_level,_where_it's_over_the_valence_edge_and_lies_at_the_defect,_from_the_conduction_edge_eV": {"r²SCAN": -1.18, "HSE06": -2.32, "DD-PBE0": -3.47, "HISS": -3.27, "HSE06, relaxed": -2.34}, "formation_energy_eV": {"r²SCAN": -1.88, "HSE06": -2.07, "DD-PBE0": -3.07, "HISS": -3.1, "HSE06, relaxed": -2.16}, "of_which_the_images'_correction_in_r²SCAN_eV": 0.43, "to_add_for_a_free_energy_eV": {"against": "0.2 bar of O₂", "100 °C": 0.38}}], "between_the_charges'_forms_in_r²SCAN_Å": {"0 and −1": 4.7, "0 and −2": 4.6, "−1 and −2": 0.2}, "levels_from_the_conduction_edge_eV": {"(0/−2)": {"r²SCAN": -1.19, "HSE06": -1.37, "DD-PBE0": -1.85, "HISS": -1.82, "HSE06, relaxed": -1.41}, "(0/−1)": {"r²SCAN": -1.17, "HSE06": -1.18, "DD-PBE0": -1.68, "HISS": -1.7, "HSE06, relaxed": -1.25}, "(−1/−2)": {"r²SCAN": -1.2, "HSE06": -1.55, "DD-PBE0": -2.02, "HISS": -1.94, "HSE06, relaxed": -1.56}}, "those_levels_over_the_valence_edge_eV": {"(0/−2)": {"r²SCAN": 0.9, "HSE06": 1.83, "DD-PBE0": 2.49, "HISS": 2.37, "HSE06, relaxed": 1.84}, "(0/−1)": {"r²SCAN": 0.91, "HSE06": 2.02, "DD-PBE0": 2.66, "HISS": 2.48, "HSE06, relaxed": 2.0}, "(−1/−2)": {"r²SCAN": 0.88, "HSE06": 1.64, "DD-PBE0": 2.32, "HISS": 2.25, "HSE06, relaxed": 1.69}}, "correlation_energy_U,_the_second_electron's_level_less_the_first's_eV": {"r²SCAN": -0.04, "HSE06": -0.37, "DD-PBE0": -0.34, "HISS": -0.24, "HSE06, relaxed": -0.32}, "stablest_of_these_charges_at_the_conduction_edge,_before_any_hop": {"r²SCAN": "−2", "HSE06": "−2", "DD-PBE0": "−2", "HISS": "−2", "HSE06, relaxed": "−2"}, "those_methods_agree_on_it": true, "note_on_the_runs": "A run of rough relaxations has up to four, with the time of all and the steps of the longest.", "run_times": ["rough r²SCAN relaxations of a search, in our DFT code, 41 runs (174 to 175 atoms): 104 to 1,209 s each on 4 vCPUs (AMD EPYC, Intel Xeon).", "relaxations with a learned potential, and not DFT, 2 runs (175 atoms): 6 to 8 s each on one shared H100.", "r²SCAN relaxation and single point, in our DFT code, 5 runs (174 to 175 atoms): 153 to 347 s each on 8 vCPUs (AMD EPYC).", "single points in HSE06, DD-PBE0, HISS, with the search for lower states, in our DFT code, 3 runs (175 atoms): 42 to 121 s each on one H100.", "HSE06 relaxation and single point, in our DFT code, 4 runs (175 atoms): 23 to 52 s each on one H100.", "r²SCAN force constants by finite differences, in our DFT code, 3 runs (174 to 175 atoms): 220 to 427 s each on 8 vCPUs (AMD EPYC, Intel Xeon).", "the molecule O₂ in each method, in our DFT code (2 atoms): 68 s on one H200.", "rough r²SCAN relaxations of a search, in our DFT code (174 atoms): 8 s on one H200.", "r²SCAN relaxation and single point, in our DFT code (174 atoms): 13 s on one H100.", "single points in HSE06, DD-PBE0, HISS, with the search for lower states, in our DFT code (174 atoms): 50 s on one H200.", "HSE06 relaxation and single point, in our DFT code (174 atoms): 20 s on one H200.", "single points in r²SCAN, HSE06, DD-PBE0, HISS, with the search for lower states, in our DFT code (174 atoms): 117 s on one H200.", "single points in HSE06, with the search for lower states, in our DFT code (174 atoms): 35 s on one H200."]}